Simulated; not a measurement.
{"formula": "BaMg2GeSi", "space_group": "I4mm", "property": "electric field gradients and quadrupole couplings", "method": {"name": "r²SCAN", "program": "dft", "known_error": "In our tests on 74 crystals, 83 quadrupole couplings of various elements lay typically 10% from the measured ones, and within 25% four times in five, though small ones can be far off."}, "notes": ["The gradients are for atoms at rest. Vzz is the tensor's principal value of largest size. A coupling is the size of eQVzz/h, for the isotope's tabulated quadrupole moment Q (Stone, IAEA, INDC(NDS)-0833, 2021)."], "caution": "Some of these results are doubtful; see the notes after them.", "values": {"sites": {"Ba": {"Vzz_1e21_V_per_m2": 7.35, "asymmetry": 0.0, "isotope": "137Ba", "quadrupole_coupling_size_MHz": 41.9, "highest_NQR_line_MHz": 21.0}, "Mg": {"Vzz_1e21_V_per_m2": 0.28, "asymmetry": 0.69, "Vzz_axis": "at right angles to c", "isotope": "25Mg", "quadrupole_coupling_size_MHz": 1.33, "highest_NQR_line_MHz": 0.371}, "Ge": {"Vzz_1e21_V_per_m2": 11.1, "asymmetry": 0.0, "isotope": "73Ge", "quadrupole_coupling_size_MHz": 52.4, "highest_NQR_line_MHz": 8.74}, "Si": {"Vzz_1e21_V_per_m2": 4.31, "asymmetry": 0.0}}}, "structure": {"cell": {"a": 4.661, "c": 11.166}, "sites": [["Ba", "2a", 0, 0, 0], ["Mg", "4b", 0, 0.5, 0.2495], ["Ge", "2a", 0, 0, 0.3868], ["Si", "2a", 0, 0, 0.6151]], "relaxed_in": "r²SCAN", "starting_structure": "a calculated one from the Open Quantum Materials Database"}, "ground_state": {"method": "r²SCAN", "program": "dft", "energy_above_hull_meV_per_atom": 3, "magnetic_order": "none"}, "notes_on_the_results": {"notes": ["At Ba, Ge and Si, a coarser mesh of k-points may change the gradient by up to a quarter, or by 0.04 × 10²¹ V/m² where it is small."]}, "run_times": {"this_property": ["r²SCAN single point with electric field gradients (5 atoms, 3,888 k-points): 12 s on 16 vCPUs (AMD EPYC).", "r²SCAN single point with electric field gradients (5 atoms, 1,600 k-points): 22 s on 4 vCPUs (AMD EPYC).", "Together these used 4.7 vCPU-minutes."]}}